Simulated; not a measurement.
{"formula": "Ti8NiRh3", "space_group": "P4/mmm", "property": "electric field gradients and quadrupole couplings", "method": {"name": "r²SCAN", "program": "our DFT code", "known_error": "In our tests on 74 crystals, 83 quadrupole couplings of various elements lay typically 10% from the measured ones, and within 25% four times in five, though small ones can be far off."}, "notes": ["The gradients are for atoms at rest. Vzz is the tensor's principal value of largest size. A coupling is the size of eQVzz/h, for the isotope's tabulated quadrupole moment Q (Stone, IAEA, INDC(NDS)-0833, 2021). A site's number counts its element's sites in the structure's order.", "The gradient at Ni is less sure than the known error says. In our repeats of gradients over 0.3 × 10²¹ V/m² that passed our other checks, our DFT code's and VASP's sizes differed by over a quarter at 17 of 48 sites of Ni and 12 of 44 of Ir, against 4% of all others."], "caution": "Some of these results are doubtful; see the notes after them.", "values": {"sites": {"Ti1": {"Vzz_1e21_V_per_m2": 0.47, "asymmetry": 0.0, "Vzz_axis": "along c", "isotope": "49Ti", "quadrupole_coupling_size_MHz": 2.83, "highest_NQR_line_MHz": 0.607}, "Ti2": {"Vzz_1e21_V_per_m2": 1.21, "asymmetry": 0.0, "Vzz_axis": "along c", "isotope": "49Ti", "quadrupole_coupling_size_MHz": 7.25, "highest_NQR_line_MHz": 1.55}, "Ti3": {"Vzz_1e21_V_per_m2": 2.64, "asymmetry": 0.0, "Vzz_axis": "along c", "isotope": "49Ti", "quadrupole_coupling_size_MHz": 15.8, "highest_NQR_line_MHz": 3.38}, "Ti4": {"Vzz_1e21_V_per_m2": 1.21, "asymmetry": 0.0, "Vzz_axis": "along c", "isotope": "49Ti", "quadrupole_coupling_size_MHz": 7.21, "highest_NQR_line_MHz": 1.55}, "Ni": {"Vzz_1e21_V_per_m2": -1.85, "asymmetry": 0.0, "isotope": "61Ni", "quadrupole_coupling_size_MHz": 7.24, "highest_NQR_line_MHz": 3.62}, "Rh1": {"Vzz_1e21_V_per_m2": -0.68, "asymmetry": 0.0}, "Rh2": {"Vzz_1e21_V_per_m2": -0.62, "asymmetry": 0.0}}}, "structure": {"cell": {"a": 3.04, "c": 19.515}, "sites": [["Ti", "2g", 0, 0, 0.1662], ["Ti", "2g", 0, 0, 0.3293], ["Ti", "2h", 0.5, 0.5, 0.0765], ["Ti", "2h", 0.5, 0.5, 0.4185], ["Ni", "1a", 0, 0, 0], ["Rh", "1b", 0, 0, 0.5], ["Rh", "2h", 0.5, 0.5, 0.2482]], "relaxed_in": "r²SCAN", "starting_structure": "a guess, made by putting other elements into another crystal's structure, and relaxing or resizing it with learned potentials"}, "ground_state": {"method": "r²SCAN", "program": "our DFT code", "energy_above_hull_meV_per_atom": 4, "magnetic_order": "none"}, "notes_on_the_results": {"notes": ["At Ni, Rh1 and Rh2, a coarser mesh of k-points may change the gradient by up to a quarter, or by 0.04 × 10²¹ V/m² where it is small."]}, "run_times": {"this_property": ["Our DFT code, r²SCAN single point with electric field gradients (12 atoms, 1,024 k-points): 14 s on 16 vCPUs (AMD EPYC).", "Our DFT code, r²SCAN single point with electric field gradients (12 atoms, 512 k-points): 32 s on 4 vCPUs (Intel Xeon).", "Together these used 5.9 vCPU-minutes."]}}